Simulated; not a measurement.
{"formula": "MgFe2O5", "space_group": "Cmcm", "property": "refractive index and optical absorption", "method": {"name": "r²SCAN+U by independent particles, moved to HSE06's gap, without excitons, local fields, phonons or spin–orbit coupling", "program": "dft", "known_error": "We have no test on magnets, and in our tests on 54 other crystals with direct gaps over 1.2 eV, it missed the refractive index measured below the gap by 3% on average."}, "notes": ["HSE06 can hold up moments and open a false gap in a compound that is really a metal, as many with one d electron or a mixed valence are.", "The onsets share the error of HSE06's gap. In our tests on 44 magnetic insulators of 3d metals, HSE06 missed the measured gap, mostly an edge of absorption, by 0.7 eV on average, and was usually too wide.", "The remaining notes are on the crystal's structure and ground state.", "In our tests on oxides, the gap in r²SCAN with a U missed measured ones by 0.5 eV on average, and was about as often too wide as too narrow.", "r²SCAN+U can choose the wrong magnetic order, or give one to a crystal that really has none."], "caution": "Some of these results are doubtful; see the notes after them.", "values": {"refractive_index_at_long_wavelengths": 2.76, "electronic_permittivity": 7.6, "refractive_index_at_589_nm": 2.4, "refractive_index_at_589_nm_by_polarisation": {"along a": 2.36, "along b": 2.56, "along c": 2.29}, "birefringence_at_long_wavelengths": 0.588, "birefringence_at_589_nm": 0.361, "abbe_number": null, "onset_of_direct_absorption_at_1_per_μm_eV": 1.44, "onset_above_band_gap_eV": 0.2, "onset_of_direct_absorption_at_10_per_μm_eV": 1.57, "direct_absorption_at_589_nm_per_μm": 9.8, "efficiency_of_an_ideal_solar_cell_0.5_μm_thick_by_direct_absorption_percent": 27.0}, "structure": {"cell": {"a": 3.943, "b": 9.425, "c": 9.483}, "sites": [["Mg", "4c", 0, 0.2088, 0.25], ["Fe", "8f", 0, 0.1389, 0.5582], ["O", "4c", 0, 0.7818, 0.25], ["O", "8f", 0, 0.0446, 0.1146], ["O", "8f", 0, 0.3095, 0.0537]], "relaxed_in": "r²SCAN+U (U = 2.5 eV on Fe)", "starting_structure": "a calculated one from the Alexandria database"}, "ground_state": {"method": "r²SCAN+U", "program": "dft", "energy_above_hull_meV_per_atom": 156, "magnetic_order": "antiferromagnetic"}, "notes_on_the_results": {"notes": ["Every transition is moved up by 1.01 eV, which makes the least direct gap 1.44 eV, as in HSE06. The band gap in HSE06 is 1.24 eV, and without phonons nothing is absorbed between the two.", "The transition across r²SCAN+U's least direct gap is weak: its Kane energy 2|p|²/m is 0.09 eV, as a mean over polarisations (0.11 along a, 0.16 along b and 0.00 along c). No transition at that point up to 3.0 eV higher has a mean Kane energy of 1 eV.", "Some polarisation reaches 1 per μm at 1.44 eV, and at 1.55 eV all of them do, a spread of 0.11 eV. By axis, it is first reached at 1.44 eV along a, 1.44 eV along b and 1.50 eV along c.", "Up to 8 eV, the mean ε₂, smoothed by 0.1 eV, has peaks of 6.5 at 1.7 eV, 7.7 at 3.4 eV and 8.6 at 4.8 eV.", "Light of 589 nm lies above the direct gap, so the index there is the real part of a complex one, which we haven't tested and which can change fast with the wavelength. The mean index rises by 0.5867 from 656 to 486 nm, for an Abbe number of 2.4, which doesn't count, since the crystal absorbs at or near those wavelengths.", "Sunlight (AM1.5G) offers 37.9 mA/cm² above the band gap of 1.24 eV, of which a film 500 nm thick on a mirror, with no reflection at its front, absorbs 31.1 by direct transitions. With only the radiative loss of a perfect absorber with that gap, a film's efficiency would be 27.0%. That is as uncertain as the absorption near the edge.", "The shift exceeds the gap that it corrects, so the strength of the absorption near the edge is uncertain. Where that absorption is strong, the index is uncertain too, even at long wavelengths. In a magnet one shift for all transitions is crude, and those within an ion's own shell, which colour many such crystals, are missing. Its magnetic order, with its orbitals, has less symmetry than the given structure, and so adds to any difference between polarisations. Domains, or warmth, would average that part out.", "The order of its spins splits polarisations that the given structure makes alike, so the spread of the onsets is unsure, and the birefringence may owe something to that order.", "The remaining notes are on the crystal's structure and ground state.", "In its magnetic order, a distortion shifts atoms by up to 0.01 Å, which is averaged out in the structure that is given."]}, "run_times": {"this_property": ["HSE06 single point with band energies (32 atoms, 24 k-points, bands at 5 k-points, spin-polarised): 81 s on 16 vCPUs (AMD EPYC).", "r²SCAN+U single point with independent-particle optics (32 atoms, 240 k-points, 120-point k-mesh for the optics, 267 bands, k·p interpolation between the k-points, spin-polarised): 7.2 min on 16 vCPUs (Intel Xeon).", "r²SCAN+U single point with independent-particle optics (32 atoms, 240 k-points, 1 k-point for the optics, 76 empty bands, spin-polarised): 92 s on 16 vCPUs (AMD EPYC).", "Together these used 2.7 vCPU-hours."]}}